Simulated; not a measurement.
{"formula": "Pd3GaSn", "space_group": "P2_1/m", "property": "Mössbauer parameters", "of": {"nucleus": "119Sn"}, "method": {"name": "r²SCAN", "program": "dft", "known_error": "In our tests its isomer shifts missed 27 measured ones by 0.12 mm/s on average, and its splittings were typically a quarter off, and too large for tin(II)."}, "notes": ["The parameters are for atoms at rest. Velocities are for the γ ray of 23.87 keV. The splitting has the sign of eQVzz, for the excited level's tabulated quadrupole moment Q of −132 mb (Stone, IAEA, INDC(NDS)-0833, 2021).", "The isomer shift is against CaSnO₃ or SnO₂, from the density at the nucleus by a straight line that is fitted to the measured shifts of 27 sites. How well it ranks similar crystals hasn't been tested.", "Spin–orbit coupling is left out, which can move the gradients at and beside Sn. In our tests it moved some heavy elements' by next to nothing, and Bi's in Bi₂Se₃ by over half."], "caution": "The crystal's structure or ground state is in some doubt; see the notes after the results.", "values": {"sites": {"Sn": {"isomer_shift_mm_per_s": 1.81, "quadrupole_splitting_mm_per_s": 1.02, "Vzz_1e21_V_per_m2": -12.3, "asymmetry": 0.1, "Vzz_axis": "at 42° to its shortest bond (to Pd)"}}}, "structure": {"cell": {"a": 7.221, "b": 3.119, "c": 7.511, "beta": 105.09}, "sites": [["Pd", "2e", 0.1603, 0.25, 0.0978], ["Pd", "2e", 0.1955, 0.25, 0.4902], ["Pd", "2e", 0.6601, 0.25, 0.1408], ["Ga", "2e", 1.0401, 0.25, 0.7488], ["Sn", "2e", 0.5652, 0.25, 0.7033]], "relaxed_in": "r²SCAN", "starting_structure": "a calculated one from the Alexandria database"}, "ground_state": {"method": "r²SCAN", "program": "dft", "energy_above_hull_meV_per_atom": 80, "magnetic_order": "none"}, "notes_on_the_results": {"notes": ["By Löwdin's projections, Sn's valence shell holds 1.37 s and 2.60 p electrons, of which the p orbital along the axis of Vzz holds 0.95 electrons, and the two across it 0.83 each on average. These counts move charge from anions to cations, so they compare only between sites with like neighbours, and to about 0.03 electron. In our tests an imbalance of under 0.2 electron followed the gradient poorly. In a few test crystals an s electron was worth about +3.6 mm/s of shift, and a p electron −0.4.", "The remaining notes are on the crystal's structure and ground state.", "The crystal's relaxation moved far from the starting structure."]}, "run_times": {"this_property": ["r²SCAN single point with electric field gradients, 2 runs (10 atoms): 37 s (1,080 k-points) and 75 s (2,340 k-points) on 16 vCPUs (Intel Xeon).", "r²SCAN single point (10 atoms, 528 k-points): 30 s on 16 vCPUs (Intel Xeon).", "Together these used 38 vCPU-minutes."]}}